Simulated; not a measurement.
{"formula": "LaYAu2Bi4", "space_group": "P4mm", "property": "Mössbauer parameters", "of": {"nucleus": "197Au"}, "method": {"name": "r²SCAN+rVV10", "program": "dft", "known_error": "Those of linear gold(I) were 11 to 38% too small, and those of square-planar gold(III) up to 1.9 mm/s off, most of all where the measured one is near zero."}, "notes": ["Spin–orbit coupling is left out, which can move the gradients at and beside Au and Bi. In our tests it moved some heavy elements' by next to nothing, and Bi's in Bi₂Se₃ by over half."], "structure": {"cell": {"a": 4.631, "c": 9.942}, "sites": [["La", "1a", 0, 0, 0], ["Y", "1b", 0.5, 0.5, 0.4702], ["Au", "2c", 0.5, 0, 0.2497], ["Bi", "1a", 0, 0, 0.4325], ["Bi", "1b", 0.5, 0.5, 0.0596], ["Bi", "2c", 0.5, 0, 0.7311]], "relaxed_in": "r²SCAN+rVV10", "starting_structure": "a calculated one from the Open Quantum Materials Database"}, "values": {"sites": {"Au": {"isomer_shift_mm_per_s": null, "quadrupole_splitting_mm_per_s": -0.46, "Vzz_1e21_V_per_m2": -4.16, "asymmetry": 0.43, "Vzz_axis": "along c"}}}, "ground_state": {"method": "r²SCAN+rVV10", "program": "dft", "energy_above_hull_meV_per_atom": 58, "magnetic_order": "none"}, "notes_on_the_results": {"notes": ["The parameters are for atoms at rest. Velocities are for the γ ray of 77.3 keV. The splitting has the sign of eQVzz, for the ground level's tabulated quadrupole moment Q of +547 mb (Stone, IAEA, INDC(NDS)-0833, 2021).", "At Au the isomer shift comes out as +1.96 mm/s.", "By Löwdin's projections in the DFT code, Au's d orbitals hold 9.70 electrons, and dxy + dx²−y² − (dxz + dyz)/2 − dz² is +0.04, with z along the axis of Vzz. These counts move charge from anions to cations, so they compare only between sites with like neighbours, and to about 0.03 electron. A positive imbalance makes Vzz more positive, but uneven p orbitals, which aren't counted, often outweigh it.", "The isomer shift is against a source in Pt, from the density at the nucleus by a straight line that is fitted to the measured shifts of 12 sites. It misses those by nearly a fifth of their range, so the shift isn't given as a value."]}, "run_times": {"this_property": ["r²SCAN+rVV10 single point with electric field gradients (8 atoms, 1,960 k-points): 3.1 min on 4 vCPUs (Intel Xeon).", "r²SCAN+rVV10 single point with electric field gradients on a coarser k-mesh as a check (8 atoms, 968 k-points): 64 s on 4 vCPUs (Intel Xeon).", "r²SCAN+rVV10 single point (8 atoms, 432 k-points): 39 s on 4 vCPUs (AMD EPYC).", "Together these used 19 vCPU-minutes."]}}